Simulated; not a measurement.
{"property": "binding energies and charge levels of a defect pair", "host": "wurtzite AlN", "formula": "AlN", "space_group": "P6_3mc", "defect": "C on a site of N next to Si on a site of Al", "symbol": "C_N–Si_Al", "method": "The defects' values and the gaps are calculated by DFT, and not measured. The main ones are the hybrid HSE06's, with PBE0's and r²SCAN's beside them where those were obtained. The program is the DFT code, a plane-wave PAW code, at 420 eV, with one mean-value k-point in each supercell. In every functional the cell is held at r²SCAN's lattice, and the host's sites and the distances between them are r²SCAN's. At each charge r²SCAN relaxed many starts in the small cell (sites, bonds made or broken, spins and random moves), and the best of those in the main cell. HSE06 then relaxed the best few at the charges that might be stable, with further starts where a carrier might settle on one atom. PBE0, whose gap is wider, relaxed HSE06's lowest states again. Charged cells have Kumagai and Oba's correction (Phys. Rev. B 89, 195205), by our own code, with the static permittivity. Band edges are the perfect crystal's in the same functional, a hybrid's from a coarse mesh plus r²SCAN's change to a fine one, and they aren't shifted to the measured gap. As a check of the size, r²SCAN's lowest structures were relaxed again in the large cell. There is no spin–orbit coupling, dispersion term or vibrational energy. Each run's spin is collinear and fixed. Open shells with no net spin were tried only on dangling bonds in a covalent crystal, or where some moments had turned over by themselves. Holes on separate anions were mostly tried only with parallel spins, so their net spin is undecided.", "known_error": "Against 60 measured levels of pairs, most of them in Si and none a deep one in an oxide, this method's HSE06 missed by 0.09 eV on average and by at most 0.42, so close levels or spins may be in the wrong order, and 14 of the 60 came out metastable or at or beyond a band's edge. Against 18 measured binding energies HSE06 missed by 0.21 eV on average and by at most 0.74, nearly always binding too strongly. Other functionals' values weren't checked against measurements. Levels in wide-gap oxides and nitrides are probably less sure, since they move with the share of exact exchange. The large cell moved about 95% of r²SCAN's levels and bindings by 0.09 eV or less, though it tends to move a layered host's further. Searching 61 defects again, with three times the random moves, found a lower state in HSE06 for 5 of them, by 0.2 to 0.5 eV, and at 7 of 183 stable charges.", "definitions": "The two parts are nearest neighbours of their kinds of site, and an interstitial lies beside its partner or on an atom beside it. A binding energy is the separate parts' energy less the pair's, so it's positive where they attract. At a fixed charge the parts share it in the cheapest way that their counted states allow, which may leave a hole (h⁺) or an electron (e⁻) to the crystal. At a given Fermi level each has its own stable charge, and electrons come and go at that level. A neutral defect is the lowest of its neutral state and its charged ones with their carriers given to the crystal, at the band's edge or self-trapped. Each charge has the lowest sites, shape and spin that were found for it, so a level may join states on unlike sites. Levels are thermodynamic. Stable charges, structures and unlabelled values are HSE06's. A level at or just beyond an edge is of a localised state, and may lie inside the real gap, above all where HSE06's is too narrow. Another functional's values are for the same charges, from its own valence band, and may lie outside its own gap. They're left out where no such state was obtained in it, or its lowest isn't counted. A state isn't counted if a carrier has over 30% of its weight spread on the far half of the atoms, so shallow, hydrogen-like levels are missing, and such a donor or acceptor shows as charged across the gap. Nor is one in which the host breaks down at an extreme charge, by joining its anions with more holes than the parts bring or by further atoms leaving their sites, though most that have a milder charge's shape do count, as do most pairs with v_O at +2. Such states weren't searched in full. A state's energy is its cell's less the perfect cell's, with its electrons exchanged at the valence band's top and no reservoir for its atoms. Its nearest atoms are in Å from its middle. An atom's moment is the spin in its share of the cell, which can be a neighbour's dangling bond's. A small v is a vacancy.", "notes_with_values_in_HSE06_unless_they_name_another_method": ["Some of these results are doubtful; see the notes after them."], "band_gap_eV": {"HSE06": 5.6, "PBE0": 6.32, "r2SCAN": 4.88}, "binding_energies": {"at_fixed_charge": [{"reaction": "C_N(+1) + Si_Al(+1) → C_N–Si_Al(+2)", "binding_eV": {"HSE06": -0.16, "PBE0": -0.16, "r2SCAN": -0.12, "r2SCAN_in_the_large_cell": -0.1}}, {"reaction": "C_N(0) + Si_Al(+1) → C_N–Si_Al(+1)", "binding_eV": {"HSE06": 0.49, "PBE0": 0.49, "r2SCAN": 0.52, "r2SCAN_in_the_large_cell": 0.52}}, {"reaction": "C_N(-1) + Si_Al(+1) → C_N–Si_Al(0)", "binding_eV": {"HSE06": 1.24, "PBE0": 1.24, "r2SCAN": 1.26, "r2SCAN_in_the_large_cell": 1.25}}], "by_fermi_level_in_HSE06": [{"fermi_level": "the valence band's top", "reaction": "C_N(+5) + Si_Al(+1) + 4 e⁻ → C_N–Si_Al(+2)", "binding_eV": {"HSE06": -1.06}}, {"fermi_level": "mid-gap", "reaction": "C_N(-1) + Si_Al(+1) → C_N–Si_Al(0)", "binding_eV": {"HSE06": 1.24}}, {"fermi_level": "the conduction band's bottom", "reaction": "C_N(-1) + Si_Al(-1) → C_N–Si_Al(0) + 2 e⁻", "binding_eV": {"HSE06": 1.12}}], "between_neutral_defects_in_HSE06": {"binding_eV": {"HSE06": 5.16}, "with_their_carriers_in_the_crystal": ["Si_Al(+1)"]}, "further_apart_in_r2SCAN": {"charge": 0, "about": "Some pairings beyond nearest neighbours, on the nearest pair's kinds of site, each relaxed once at its spin, with no search. A negative energy means that it's bound more strongly.", "pairings": [{"sites_apart_Å": 3.08, "energy_above_the_nearest_pair_eV": {"r2SCAN": 0.86}}, {"sites_apart_Å": 3.64, "energy_above_the_nearest_pair_eV": {"r2SCAN": 0.8}}, {"sites_apart_Å": 3.64, "energy_above_the_nearest_pair_eV": {"r2SCAN": 0.81}}, {"sites_apart_Å": 4.37, "energy_above_the_nearest_pair_eV": {"r2SCAN": 0.79}}, {"sites_apart_Å": 4.37, "energy_above_the_nearest_pair_eV": {"r2SCAN": 0.8}}]}}, "stable_charges_in_HSE06": [2, 1, 0], "charge_transition_levels": [{"transition": "(+2/+1)", "above_valence_band_eV": {"HSE06": 0.06, "PBE0": 0.42, "r2SCAN": -0.39, "r2SCAN_in_the_large_cell": -0.39}, "below_conduction_band_in_HSE06_eV": 5.54}, {"transition": "(+1/0)", "above_valence_band_eV": {"HSE06": 0.94, "PBE0": 1.31, "r2SCAN": 0.49, "r2SCAN_in_the_large_cell": 0.49}, "below_conduction_band_in_HSE06_eV": 4.66}], "parts_alone": {"C_N": {"stable_charges_in_HSE06": [5, 4, 1, 0, -1], "charge_transition_levels": [{"transition": "(+5/+4)", "above_valence_band_eV": {"HSE06": 0.11, "PBE0": 0.48, "r2SCAN": -0.63, "r2SCAN_in_the_large_cell": -0.66}, "below_conduction_band_in_HSE06_eV": 5.49}, {"transition": "(+4/+1)", "above_valence_band_eV": {"HSE06": 0.26, "PBE0": 0.64, "r2SCAN": -0.43, "r2SCAN_in_the_large_cell": -0.46}, "below_conduction_band_in_HSE06_eV": 5.33}, {"transition": "(+1/0)", "above_valence_band_eV": {"HSE06": 0.71, "PBE0": 1.08, "r2SCAN": 0.24, "r2SCAN_in_the_large_cell": 0.24}, "below_conduction_band_in_HSE06_eV": 4.89}, {"transition": "(0/-1)", "above_valence_band_eV": {"HSE06": 1.69, "PBE0": 2.06, "r2SCAN": 1.22, "r2SCAN_in_the_large_cell": 1.22}, "below_conduction_band_in_HSE06_eV": 3.91}], "levels_of_metastable_charges_between": [{"transition": "(+4/+3)", "above_valence_band_eV": {"HSE06": 0.43, "PBE0": 0.81, "r2SCAN": -0.13, "r2SCAN_in_the_large_cell": -0.15}, "below_conduction_band_in_HSE06_eV": 5.16}, {"transition": "(+3/+2)", "above_valence_band_eV": {"HSE06": 0.47, "PBE0": 0.85, "r2SCAN": -0.67, "r2SCAN_in_the_large_cell": -0.75}, "below_conduction_band_in_HSE06_eV": 5.12}]}, "Si_Al": {"stable_charges_in_HSE06": [1, -1], "charge_transition_levels": [{"transition": "(+1/-1)", "above_valence_band_eV": {"HSE06": 5.54, "PBE0": 5.92, "r2SCAN": 4.95, "r2SCAN_in_the_large_cell": 4.95}, "below_conduction_band_in_HSE06_eV": 0.06}], "levels_of_metastable_charges_between": [{"transition": "(0/-1)", "above_valence_band_eV": {"HSE06": 5.4, "PBE0": 5.77, "r2SCAN": 4.88, "r2SCAN_in_the_large_cell": 4.88}, "below_conduction_band_in_HSE06_eV": 0.2}]}}, "states": [{"method": "HSE06", "charge": 6, "stable_for_fermi_levels_eV": null, "net_spin_μB": 0, "structure": "One C lies between the sites, with 2 N at 1.36 to 1.38 Å and 3 Al at 2.01 to 2.25 Å. One Si lies 0.92 Å from a 4-fold site of Al, with 4 N at 1.72 to 1.93 Å and 3 Al at 2.56 to 2.59 Å. A 4-fold site of N is empty, 1.78 Å from the C and 2.82 Å from the Si. Those two atoms are 3.30 Å apart. Of the host's other atoms, these have drawn apart: Al–N from 1.89 to 2.85 Å.", "energy_eV": {"HSE06": 38.387}, "of_which_Kumagai_Oba_correction_eV": 6.786}, {"method": "HSE06", "charge": 5, "stable_for_fermi_levels_eV": null, "net_spin_μB": 1, "structure": "One C lies between the sites, with 1 N at 1.27 Å, 1 Si at 1.94 Å and 1 Al at 2.31 Å. One Si lies 0.36 Å from a 4-fold site of Al, with 3 N at 1.71 to 1.74 Å and 1 C at 1.94 Å. A 4-fold site of N is empty, 1.13 Å from the C and 2.25 Å from the Si. Those two atoms are 1.94 Å apart. Of the host's other atoms, these have drawn together: Al–Al from 3.07 to 2.54 Å, Al–Al from 3.07 to 2.54 Å, Al–N from 3.08 to 2.01 Å and Al–N from 3.08 to 2.14 Å. Of the host's other atoms, these have drawn apart: Al–N from 1.90 to 3.27 Å. Its largest moments, in μB, are 0.52 on C and 0.15 on N.", "energy_eV": {"HSE06": 37.824}, "of_which_Kumagai_Oba_correction_eV": 4.552}, {"method": "HSE06", "charge": 4, "stable_for_fermi_levels_eV": null, "net_spin_μB": 0, "structure": "One C lies 0.89 Å from a 4-fold site of N, with 1 N at 1.36 Å, 1 Si at 1.87 Å and 1 Al at 2.29 Å. One Si lies 0.32 Å from a 4-fold site of Al, with 3 N at 1.73 to 1.76 Å and 1 C at 1.87 Å. Those two atoms are 1.87 Å apart. Of the host's other atoms, these have drawn together: Al–N from 3.08 to 2.17 Å and Al–N from 3.08 to 2.17 Å. Of the host's other atoms, these have drawn apart: Al–N from 1.90 to 3.39 Å.", "energy_eV": {"HSE06": 37.241}, "of_which_Kumagai_Oba_correction_eV": 2.957}, {"method": "HSE06", "charge": 3, "stable_for_fermi_levels_eV": null, "net_spin_μB": 1, "structure": "One C lies 0.69 Å from a 4-fold site of N, with 1 N at 1.56 Å, 1 Si at 1.84 Å and 1 Al at 2.11 Å. One Si lies on a 4-fold site of Al, with 3 N at 1.74 to 1.77 Å and 1 C at 1.84 Å. Those two atoms are 1.84 Å apart. Of the host's other atoms, these have drawn together: Al–N from 3.08 to 2.23 Å. Of the host's other atoms, these have drawn apart: Al–N from 1.90 to 3.39 Å. Its largest moments, in μB, are 0.62 on C.", "energy_eV": {"HSE06": 37.252}, "of_which_Kumagai_Oba_correction_eV": 1.68}, {"method": "HSE06", "charge": 2, "stable_for_fermi_levels_eV": [0.0, 0.06], "net_spin_μB": 2, "structure": "One Si lies on a 4-fold site of Al, with 3 N at 1.76 to 1.77 Å and 1 C at 1.86 Å. One C lies on a 4-fold site of N, with 1 Si at 1.86 Å and 3 Al at 2.12 to 2.19 Å. Those two atoms are 1.86 Å apart. Its largest moments, in μB, are 1.24 on C.", "energy_eV": {"HSE06": 36.875}, "of_which_Kumagai_Oba_correction_eV": 0.828, "nearest_atoms": ["Si 0.00 -0.88 0.29", "C 0.00 0.88 -0.29", "N 1.47 -1.63 -0.31", "N -1.47 -1.63 -0.31", "N 0.00 -0.78 2.06", "Al 1.67 2.06 0.27", "Al -1.67 2.06 0.27", "Al 0.00 1.09 -2.47"], "next_state_found": {"method": "HSE06", "higher_by_eV": {"HSE06": 0.27}, "net_spin_μB": 0, "structure": "One C lies 0.32 Å from a 4-fold site of N, with 1 Si at 1.84 Å and 2 Al at 1.99 Å. One Si lies on a 4-fold site of Al, with 3 N at 1.76 to 1.78 Å and 1 C at 1.84 Å. Those two atoms are 1.84 Å apart. Of the host's other atoms, these have drawn together: Al–N from 3.08 to 2.29 Å."}}, {"method": "HSE06", "charge": 1, "stable_for_fermi_levels_eV": [0.06, 0.94], "net_spin_μB": 1, "structure": "One Si lies on a 4-fold site of Al, with 3 N at 1.78 Å and 1 C at 1.82 Å. One C lies on a 4-fold site of N, with 1 Si at 1.82 Å and 3 Al at 1.99 to 2.11 Å. Those two atoms are 1.82 Å apart. Its largest moments, in μB, are 0.60 on C.", "energy_eV": {"HSE06": 36.931}, "of_which_Kumagai_Oba_correction_eV": 0.213, "nearest_atoms": ["Si 0.00 -0.87 0.26", "C 0.00 0.87 -0.26", "N -1.47 -1.69 -0.32", "N 1.47 -1.69 -0.32", "N 0.00 -0.84 2.04", "Al -1.63 1.90 0.22", "Al 1.63 1.91 0.21", "Al 0.00 1.02 -2.36"], "next_state_found": {"method": "HSE06", "higher_by_eV": {"HSE06": 0.15}, "net_spin_μB": 1, "structure": "One Si lies on a 4-fold site of Al, with 3 N at 1.78 Å and 1 C at 1.84 Å. One C lies on a 4-fold site of N, with 1 Si at 1.84 Å and 3 Al at 1.99 to 2.06 Å. Those two atoms are 1.84 Å apart. Its largest moments, in μB, are 0.61 on C."}}, {"method": "HSE06", "charge": 0, "stable_for_fermi_levels_eV": [0.94, 5.6], "net_spin_μB": 0, "structure": "One Si lies on a 4-fold site of Al, with 1 C at 1.78 Å and 3 N at 1.81 Å. One C lies on a 4-fold site of N, with 1 Si at 1.78 Å and 3 Al at 1.93 to 1.95 Å. Those two atoms are 1.78 Å apart.", "energy_eV": {"HSE06": 37.869}, "of_which_Kumagai_Oba_correction_eV": 0, "nearest_atoms": ["Si 0.00 -0.85 0.28", "C 0.00 0.85 -0.28", "N -1.47 -1.73 -0.29", "N 1.47 -1.73 -0.29", "N 0.00 -0.89 2.08", "Al -1.57 1.83 0.28", "Al 1.57 1.83 0.28", "Al 0.00 0.93 -2.22"], "next_state_found": {"method": "HSE06", "higher_by_eV": {"HSE06": 0.07}, "net_spin_μB": 0, "structure": "One Si lies on a 4-fold site of Al, with 1 C at 1.79 Å and 3 N at 1.81 Å. One C lies on a 4-fold site of N, with 1 Si at 1.79 Å and 3 Al at 1.92 Å. Those two atoms are 1.79 Å apart."}}, {"method": "HSE06", "charge": -1, "stable_for_fermi_levels_eV": null, "net_spin_μB": 1, "structure": "One Si lies on a 4-fold site of Al, with 3 N at 1.76 to 1.81 Å and 1 C at 1.80 Å. One C lies on a 4-fold site of N, with 1 Si at 1.80 Å and 3 Al at 1.92 to 1.94 Å. Those two atoms are 1.80 Å apart. No atom near it has a moment of 0.1 μB.", "energy_eV": {"HSE06": 44.052}, "of_which_Kumagai_Oba_correction_eV": 0.168}, {"method": "HSE06", "charge": -2, "stable_for_fermi_levels_eV": null, "net_spin_μB": 0, "structure": "One Si lies on a 4-fold site of Al, with 2 N at 1.85 to 1.90 Å and 1 C at 1.87 Å. One C lies on a 4-fold site of N, with 1 Si at 1.87 Å and 3 Al at 1.93 to 1.95 Å. Those two atoms are 1.87 Å apart. Of the host's other atoms, these have drawn together: N–Al from 3.08 to 1.96 Å.", "energy_eV": {"HSE06": 50.097}, "of_which_Kumagai_Oba_correction_eV": 0.745}], "search": {"charges_tried": [-2, -1, 0, 1, 2, 3, 4, 5, 6], "r2SCAN_relaxations_in_the_small_cell": 480, "r2SCAN_relaxations_in_the_main_cell": 58, "HSE06_relaxations": 32}, "host_crystal": {"lattice": "relaxed in r²SCAN", "primitive_cell_Å": ["3.1066 0.0000 0.0000", "-1.5533 2.6904 0.0000", "0.0000 0.0000 4.9785"], "atoms_Å": ["Al 0.0000 1.7936 0.0010", "Al 1.5533 0.8968 2.4902", "N 0.0000 1.7936 1.9008", "N 1.5533 0.8968 4.3900"], "static_permittivity_in_r2SCAN_xx_yy_zz": [7.7, 7.7, 9.1], "supercells": {"small": {"atoms": 72, "nearest_image_Å": 9.6}, "main": {"atoms": 160, "nearest_image_Å": 12.4, "matrix": [[-4, 0, 0], [1, -2, 2], [2, 5, 0]], "k_point": [0.188, 0.145, 0.25]}, "large": {"atoms": 320, "nearest_image_Å": 15.9}}}, "notes_on_the_results": {"notes_with_values_in_HSE06_unless_they_name_another_method": ["C_N(+5) has a charge correction of 4.5 eV, so its energy is less sure.", "C_N(+5) fits a point charge poorly, so its correction may be off by 0.3 eV, by a rough estimate.", "C_N(+4) has a charge correction of 2.9 eV, so its energy is less sure.", "C_N(+4) fits a point charge poorly, so its correction may be off by 0.2 eV, by a rough estimate."]}, "run_times": ["search of many r²SCAN relaxations, four at a time, in the small cell, 13 runs (72 atoms): 318 to 1,130 s each on 16 vCPUs (AMD EPYC).", "r²SCAN relaxation, in the main cell, 65 runs: 26 to 127 s each on 8 vCPUs (AMD EPYC).", "HSE06 band edges, in the primitive cell (4 atoms): 8 s on 32 vCPUs (AMD EPYC).", "r²SCAN band edges, in the primitive cell, 2 runs (4 atoms): 6 to 10 s each on 32 vCPUs (AMD EPYC).", "HSE06 relaxation, in the main cell, 33 runs: 5 to 14 s each on one H100.", "r²SCAN relaxation, in the large cell: 29 s on 32 vCPUs (AMD EPYC).", "r²SCAN relaxation, in the large cell, 3 runs: 4 to 7 s each on one H100.", "PBE0 relaxation, in the main cell, 4 runs: 4 to 9 s each on one H100.", "PBE0 band edges, in the primitive cell (4 atoms): 9 s on 32 vCPUs (AMD EPYC)."]}